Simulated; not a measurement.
{"formula": "Na2Se2O7", "space_group": "P-1", "property": "band gap", "method": {"name": "HSE06, without phonons or spin–orbit coupling, but for the values that name the coupling", "program": "dft"}, "notes": ["Coordinates of k are in the reciprocal axes of the conventional cell."], "caution": "The crystal's structure or ground state is in some doubt; see the notes after the results.", "values": {"band_gap_eV": 5.17, "gap_type": "indirect", "valence_top_at": "zone-boundary point k = (0, 0.5, 0.5)", "conduction_bottom_at": "Γ", "least_direct_gap_eV": 5.26, "least_direct_gap_at": "Γ", "band_gap_with_spin_orbit_eV": 5.17}, "structure": {"cell": {"a": 6.974, "b": 6.96, "c": 7.053, "alpha": 82.28, "beta": 65.88, "gamma": 81.57}, "sites": [["Na", "2i", 0.2305, 0.3517, 0.3974], ["Na", "2i", 0.2449, 0.9293, 0.7653], ["Se", "2i", 0.2516, 0.8615, 0.2802], ["Se", "2i", 0.3058, 0.4033, 0.8627], ["O", "2i", 0.1468, 0.4239, 0.1019], ["O", "2i", 0.1329, 0.6904, 0.4489], ["O", "2i", 0.132, 0.9701, 0.1352], ["O", "2i", 0.2452, 0.2727, 0.7267], ["O", "2i", 0.3337, 0.0085, 0.3861], ["O", "2i", 0.4056, 0.6016, 0.7363], ["O", "2i", 0.4785, 0.7477, 0.0873]], "relaxed_in": "r²SCAN", "starting_structure": "a calculated one from the Materials Project"}, "ground_state": {"method": "r²SCAN", "program": "dft", "energy_above_hull_meV_per_atom": 0, "band_gap_eV": 3.85, "magnetic_order": "none"}, "notes_on_the_results": {"notes": ["Spin–orbit coupling doesn't change the gap in r²SCAN on this structure, and so is taken not to change HSE06's.", "The remaining notes are on the crystal's structure and ground state.", "Learned potentials relaxed some other structures of this formula and put them higher, and DFT didn't calculate them, so one may still be lower."], "on_the_method": {"known_error": "In our tests on crystals other than halides to which it gave 4 to 6 eV, HSE06 missed 14 measured band gaps by 0.4 eV on average, nearly always too narrow, and 28 edges of absorption by as much, either way."}}, "run_times": {"this_property": ["HSE06 single point with band energies (22 atoms, 3×3×3 k-mesh, bands at 7 k-points): 43 s on 16 vCPUs (AMD EPYC).", "r²SCAN+SOC single point with band energies (22 atoms, 36 k-points, with a search for the band edges over many further k-points): 22 s on 16 vCPUs (AMD EPYC).", "Together these used 17 vCPU-minutes.", "Of these, the runs added for a study of the band edges with spin–orbit coupling (methods run: r²SCAN+SOC) used 5.9 vCPU-minutes.", "A calculation may also rest on runs that weren't added for it."]}}